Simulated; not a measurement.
{"formula": "Pt14CuGa", "space_group": "Amm2", "property": "plasma frequency and Fermi velocity", "method": {"name": "r²SCAN", "program": "The DFT code and BoltzTraP2 26.3.1", "known_error": "In our tests on 28 metals, its plasma frequencies missed the measured ones by 13% in the median and were mostly too high, most of all in the magnets Fe and FeSn, at 1.7 and 2.6 times the measured."}, "notes": ["BoltzTraP2 interpolated the bands from 14677 irreducible k-points. The sums over the Fermi surface are at 300 K, without spin–orbit coupling. The plasma frequency is Drude's, unscreened. All electrons are taken to have one mean free path λ, which isn't calculated. Correlations that make electrons heavier are left out."], "caution": "The crystal's structure or ground state is in some doubt; see the notes after the results.", "values": {"plasma_frequency_eV": 4.77, "rms_fermi_velocity_1e5_m_per_s": 3.19, "resistivity_times_mean_free_path_1e-16_ohm_m2": 7.91, "lowest_plasma_frequency_eV": 2.84, "highest_plasma_frequency_eV": 5.83, "resistivity_times_mean_free_path_along_best_axis_1e-16_ohm_m2": 5.56, "resistivity_times_mean_free_path_along_worst_axis_1e-16_ohm_m2": 16.7}, "structure": {"cell": {"a": 9.168, "b": 5.512, "c": 9.526}, "sites": [["Pt", "2a", 0, 0, 0], ["Pt", "2a", 0, 0, 0.4994], ["Pt", "4c", 0.2529, 0, 0.6712], ["Pt", "4c", 0.2539, 0, 0.1725], ["Pt", "4d", 0, 0.25, 0.7508], ["Pt", "4e", 0.5, 0.2495, 0.596], ["Pt", "8f", 0.2621, 0.2496, 0.9201], ["Cu", "2b", 0.5, 0, 0.3418], ["Ga", "2b", 0.5, 0, 0.8436]], "relaxed_in": "r²SCAN", "starting_structure": "a calculated one from the Alexandria database"}, "ground_state": {"method": "r²SCAN", "program": "dft", "energy_above_hull_meV_per_atom": 52, "magnetic_order": "none"}, "notes_on_the_results": {"notes": ["The plasma frequency is 5.83 eV along b, 5.13 along c and 2.84 along a, with a root mean square of 4.77. On their own k-mesh, these sums have 1.29 states per eV and atom at the Fermi level.", "The resistivity times λ is 5.56 × 10⁻¹⁶ Ω m² along b, 7.17 along c and 16.7 along a, with a harmonic mean of 7.91.", "The remaining notes are on the crystal's structure and ground state.", "Started from a learned potential's guess instead, DFT relaxes the crystal into another form, with space group Amm2 and 15.14 Å³ per atom, which is 4 meV per atom lower."]}, "run_times": {"this_property": ["r²SCAN single point with band energies, 52 runs (16 atoms, 180 k-points): from 34 s (bands at 72 k-points) to 4.3 min (bands at 612 k-points) on 16 vCPUs (Intel Xeon), summing to 2.0 h.", "BoltzTraP2, band interpolation and Boltzmann transport, 5 runs (16 atoms, 20 bands): from 7 s (72 irreducible k-points) to 56 s (2,712 irreducible k-points) on 4 vCPUs, summing to 1.7 min.", "BoltzTraP2, band interpolation and Boltzmann transport, 2 runs (16 atoms, 20 bands): 3.1 min (7,168 irreducible k-points) and 16 min (14,677 irreducible k-points) on 32 vCPUs (AMD EPYC).", "Together these used 43 vCPU-hours."]}}